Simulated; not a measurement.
{"formula": "Fe3P", "space_group": "I-4", "property": "relaxed structure and ground state", "method": {"name": "PBEsol", "program": "dft", "in_general": "The crystal is relaxed with density functional theory in a plane-wave PAW code, using PBEsol, a GGA functional, with spin. DFT starts from a learned potential's guess (PET-MAD or PET-OMat) where that lies near the starting structure, and from the starting structure too where the guess goes far. A few collinear magnetic orders are tried wherever a moment survives, and the relaxation keeps the starting symmetry unless such an order lowers it. All this is at 0 K, for perfectly ordered crystals, without zero-point energy, spin–orbit coupling, a Hubbard U or long-range dispersion forces."}, "structure": {"cell": {"a": 8.896, "c": 4.313}, "sites": [["Fe", "8g", 0.0306, 0.1381, 0.2378], ["Fe", "8g", 0.0779, 0.6062, 0.0175], ["Fe", "8g", 0.1714, 0.7206, 0.4935], ["P", "8g", 0.0442, 0.2095, 0.7422]], "relaxed_in": "PBEsol", "starting_structure": "a calculated one from the Materials Project", "before_relaxation": {"space_group": "I-4", "cell": {"a": 9.099, "c": 4.389}, "sites": [["Fe", "8g", 0.0269, 0.1384, 0.2481], ["Fe", "8g", 0.0817, 0.6032, 0.0112], ["Fe", "8g", 0.1709, 0.717, 0.4893], ["P", "8g", 0.0425, 0.2062, 0.7467]]}}, "values": {"volume_Å3_per_atom": 10.67, "density_g_per_cm3": 7.73, "formation_energy_eV_per_atom": -0.412, "band_gap_eV": 0.0, "magnetic_order": "ferromagnetic", "net_spin_moment_μB_per_formula_unit": 5.2, "largest_atomic_spin_moment_μB": 2.05}, "notes_on_the_results": {"notes": ["Relaxed Fe₃P: space group I-4, 16 atoms in the primitive cell, 10.67 Å³ per atom, 7.73 g/cm³", "Neighbours: Fe1 has 4 P (1 at 2.23, 2 at 2.27 and 1 at 2.30 Å) and 10 Fe at 2.45 to 2.88 Å. Fe2 has 2 P at 2.27 and 2.30 Å and 12 Fe at 2.34 to 2.84 Å. Fe3 has 3 P (1 at 2.21, 1 at 2.28 and 1 at 2.35 Å) and 10 Fe at 2.44 to 2.78 Å. P has 9 Fe at 2.21 to 2.35 Å.", "Formation energy: −0.412 eV per atom, from hcp Fe (space group P6_3/mmc, antiferromagnetic in PBEsol, unlike the real metal; PBEsol puts this form 37 meV per atom lower than bcc Fe) and black P (space group Cmce; measured enthalpies usually start from red P or else from white P, which lies higher).", "Magnetism: ferromagnetic, with a net moment of 5.20 μB per formula unit (μ₀M = 1.419 T). The moments within atomic spheres, whose radii are about 0.4 of each atom's shortest bond and so grow with it, are Fe1 1.39, Fe2 2.05, Fe3 1.81, P −0.07 μB.", "This is the lowest state found from 24 collinear starts. On the structure relaxed from parallel spins, rougher runs with fewer k-points give the states these energies in meV per Fe, by the share of pairs that are opposed: parallel, 0; none of Fe2–Fe3 at 2.44 Å, none of Fe1–Fe3 at 2.45 Å, all at 2.52 Å and none at 2.59 Å, +41; all of Fe2–Fe3 at 2.44 Å, none of Fe1–Fe3 at 2.45 Å, none at 2.52 Å and none at 2.59 Å, +66. With each relaxed and with the full k-points, the best other state lies 34 meV per Fe higher. The list leaves out further states, from +78 up.", "Band gap (PBEsol): none, so it is a metal. The density of states at the Fermi level, averaged over about 0.1 eV, is 0.80 per eV per atom. Its spin polarisation is 19%, in favour of the minority spin."]}, "run_times": {"this_calculation": ["PBEsol single point, 12 runs (16 atoms): from 15 s (180 k-points, light settings) to 88 s (180 k-points, spin-polarised, light settings) on 4 vCPUs (AMD EPYC), summing to 8.5 min.", "PBEsol single point, 8 runs (spin-polarised): from 10 s (32 atoms, 90 k-points, light settings) to 42 s (32 atoms, 252 k-points) on 16 vCPUs, summing to 3.1 min.", "PBEsol relaxation, 2 runs (spin-polarised, 6 steps): 38 s (32 atoms, 108 k-points) and 63 s (16 atoms, 320 k-points) on 16 vCPUs (Intel Xeon).", "PBEsol single point, 7 runs (spin-polarised, light settings): from 2.1 min (16 atoms, 180 k-points) to 7.2 min (32 atoms, 90 k-points) on 16 vCPUs, summing to 26 min.", "PBEsol single point, with its SCF unconverged (16 atoms, 160 k-points, spin-polarised, light settings): 4.7 min on 4 vCPUs (AMD EPYC).", "PBEsol relaxation (32 atoms, 108 k-points, spin-polarised, 11 steps): 16 min on 16 vCPUs (Intel Xeon).", "PBEsol single point with band energies (16 atoms, 648 k-points, bands at 193 k-points, spin-polarised): 39 s on 16 vCPUs (AMD EPYC).", "Together these used 14 vCPU-hours."]}}